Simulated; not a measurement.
{"formula": "TmZn", "space_group": "Pm-3m", "property": "the elastic constants, and the bulk, shear and Young's moduli", "method": {"name": "small strains, starting from the crystal as relaxed in optB86b-vdW", "program": "VASP 6.6.1", "run_in": "optB86b-vdW", "as_run": ["VASP strained the relaxed crystal, in optB86b-vdW."], "in_general": "The cell is strained slightly along each independent direction, its atoms are relaxed, and the elastic constants are read from the stresses, in the ground state's own method and magnetic order. The moduli are Hill's means for a dense polycrystal at 0 K. They say how a perfect crystal gives at first, and nothing of when it yields or breaks. Our DFT code, VASP or ABINIT gives the forces and stresses, and our own scripts fit the constants to them. Outside our DFT code they also relax the atoms, and they correct VASP's stress for its cutoff.", "caveats": ["Our PAW files hold the 4f electrons of Tm in the core, as those of a trivalent ion, so its 4f moments and levels are left out unless a method treats that shell by name."]}, "notes": ["VASP strained the relaxed crystal, in optB86b-vdW."], "structure": {"cell": {"a": 3.483}, "sites": [["Tm", "1a", 0, 0, 0], ["Zn", "1b", 0.5, 0.5, 0.5]], "relaxed_in": "optB86b-vdW", "starting_structure": "a measured one from the Crystallography Open Database"}, "values": {"bulk_modulus_in_GPa": 71, "shear_modulus_in_GPa": 36, "Young's_modulus_in_GPa": 91}, "notes_on_the_results": {"notes": ["Elastic constants in GPa (atoms relaxed under strains of about 2%): C₁₁ = 100, C₁₂ = 56.6, C₄₄ = 49.2.", "A polycrystal, by Hill's mean: bulk modulus 71.2 GPa, shear modulus 35.6 GPa, Young's modulus 91.5 GPa, Poisson's ratio 0.29."]}, "run_times": {"this_calculation": ["The learned potential PET-OMat, finite-difference Hessian to precondition DFT's relaxation, 2 runs (2 atoms): 1 s each on 4 vCPUs (Intel Xeon).", "VASP, optB86b-vdW relaxation in a fixed cell for the elastic constants, 2 runs (2 atoms, 23×23×23 k-mesh, 1 step): 2.1 to 2.2 min each on 16 vCPUs (AMD EPYC).", "Together these used 69 vCPU-minutes."]}}